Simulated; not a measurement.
{"material": "amorphous Hf₀.₇Ca₀.₃O₁.₇ on GaN", "family": "amorphous insulators on GaN and silicon carbide", "design": {"channel": "GaN", "host": "Hf", "guest": "Ca", "share": 0.3, "nitrogen": 0}, "what": "one periodic stack of amorphous Hf₀.₇Ca₀.₃O₁.₇ and GaN(0001), with two interfaces", "formula": "Ca12Ga120Hf28H18N120O77", "method": "Quenched from the melt with the learned potential PET-MAD, and partly relaxed in r²SCAN with the channel's inner planes held. The barriers use this stack's line-up, HSE06 edges for the channel, and dielectric-dependent PBE0 edges for the vibrating glass. The channel is two mirrored halves, whose backs are capped with hydrogen and face each other across a gap.", "check_against_measurements": {"summary": "Barriers for holes were compared with 18 photoemission values from three groups, mostly of simple oxides on GaN. A change of insulator within one group's values was 0.63 eV off, against 1.03 eV for predicting no change, but among the metal oxides alone it was hardly better than predicting no change. Barriers for electrons failed the same check (1.6 eV off, no better than no change), and oxynitrides, the interface's own dipole and the other properties are unchecked.", "properties": {"barrier for holes": {"bar": "missed, with an error in a change of 0.63 eV, where 0.5 was allowed and predicting no change gives 1.03", "least_change_taken_as_resolved": "0.65 eV"}}, "failed": {"barrier for electrons": "an error in a change of 1.63 eV, against a bar of 0.50 and 1.60 for predicting no change"}}, "known_limit": "Against 12 measured cases on GaN and SiC, ten of this method's conduction edges were within about 0.8 eV, as often high as low. MgO's was about 3 eV too low, and that of an oxide of Al and Ti 1.5 eV too high. So a change in the barrier for electrons between insulators was no better than predicting none.", "caveats": ["By our own rule, a cell is partly crystallised if its cations' strongest Bragg peak is over half a perfect crystal's. Glassy ones have 0.15 to 0.4 of it, and some lie between.", "The hybrid's gaps of these glasses can miss those of real films by about 2 eV either way. Silica's is 9.9 eV against a measured 8.9 (Afanas'ev and Stesmans, 2000), and MgO's barriers on GaN are 2.3 eV for holes and 0.1 for electrons, against a measured 1.2 and 2.8 (Supardan and colleagues, 2019)."], "against_photoemission": "This very pair wasn't compared. In the check's HfO₂ on GaN, the barrier for holes is 0.31 eV above the median of 2 series of measurements (whose values span 1.3 eV). This design may miss by another amount.", "quench_ps": 14.1, "partly_crystallised": false, "strongest_bragg_peak_of_the_cations": 0.32, "barriers_ev": {"electrons": 2.364, "holes": 0.794}, "r2scan_gap_at_one_k_point_ev": 2.117, "largest_force_left_ev_angstrom": 0.127, "structure_from_learned_potential": {"lattice_angstrom": [[9.567, 5.524, 0.0], [-9.567, 5.524, 0.0], [0.0, 0.0, 47.188]], "sites_fractional": [["Ga", 0.9947, 0.4947, 0.5945], ["Ga", 0.1654, 0.8346, 0.5868], ["Ga", 0.9973, 0.0022, 0.5938], ["Ga", 0.1621, 0.3299, 0.5959], ["Ga", 0.33, 0.6678, 0.5945], ["Ga", 0.3301, 0.1709, 0.5967], ["Ga", 0.5, 0.5005, 0.5871], ["Ga", 0.6628, 0.8292, 0.596], ["Ga", 0.5034, 0.9978, 0.594], ["Ga", 0.6652, 0.3295, 0.5959], ["Ga", 0.8382, 0.6648, 0.5982], ["Ga", 0.8335, 0.1671, 0.5949], ["N", 0.1625, 0.6652, 0.5803], ["N", 0.3353, 0.0038, 0.5824], ["N", 0.1658, 0.1674, 0.5804], ["N", 0.3303, 0.499, 0.5817], ["N", 0.4988, 0.8295, 0.5801], ["N", 0.4988, 0.3319, 0.5811], ["N", 0.6712, 0.6663, 0.5818], ["N", 0.8266, 0.9962, 0.5813], ["N", 0.6661, 0.166, 0.5804], ["N", 0.829, 0.4975, 0.5817], ["N", 0.9978, 0.8341, 0.5805], ["N", 0.0001, 0.332, 0.5803], ["Ga", 0.1658, 0.6646, 0.5386], ["Ga", 0.3358, 0.0027, 0.5393], ["Ga", 0.1667, 0.1671, 0.5397], ["Ga", 0.3307, 0.4992, 0.5392], ["Ga", 0.5006, 0.833, 0.5394], ["Ga", 0.5004, 0.3313, 0.5391], ["Ga", 0.6697, 0.669, 0.5394], ["Ga", 0.8319, 1.0, 0.5399], ["Ga", 0.6676, 0.1672, 0.5396], ["Ga", 0.8324, 0.4997, 0.5404], ["Ga", 0.9976, 0.8333, 0.5389], ["Ga", 0.9997, 0.3326, 0.5396], ["N", 0.0, 0.5, 0.526], ["N", 0.1667, 0.8333, 0.526], ["N", 0.0, 0.0, 0.526], ["N", 0.1667, 0.3333, 0.526], ["N", 0.3333, 0.6667, 0.526], ["N", 0.3333, 0.1667, 0.526], ["N", 0.5, 0.5, 0.526], ["N", 0.6667, 0.8333, 0.526], ["N", 0.5, 0.0, 0.526], ["N", 0.6667, 0.3333, 0.526], ["N", 0.8333, 0.6667, 0.526], ["N", 0.8333, 0.1667, 0.526], ["Ga", 0.0, 0.5, 0.4845], ["Ga", 0.1667, 0.8333, 0.4845], ["Ga", 0.0, 0.0, 0.4845], ["Ga", 0.1667, 0.3333, 0.4845], ["Ga", 0.3333, 0.6667, 0.4845], ["Ga", 0.3333, 0.1667, 0.4845], ["Ga", 0.5, 0.5, 0.4845], ["Ga", 0.6667, 0.8333, 0.4845], ["Ga", 0.5, 0.0, 0.4845], ["Ga", 0.6667, 0.3333, 0.4845], ["Ga", 0.8333, 0.6667, 0.4845], ["Ga", 0.8333, 0.1667, 0.4845], ["N", 0.1667, 0.6667, 0.4709], ["N", 0.3333, 1.0, 0.4709], ["N", 0.1667, 0.1667, 0.4709], ["N", 0.3333, 0.5, 0.4709], ["N", 0.5, 0.8333, 0.4709], ["N", 0.5, 0.3333, 0.4709], ["N", 0.6667, 0.6667, 0.4709], ["N", 0.8333, 1.0, 0.4709], ["N", 0.6667, 0.1667, 0.4709], ["N", 0.8333, 0.5, 0.4709], ["N", 0.0, 0.8333, 0.4709], ["N", 1.0, 0.3333, 0.4709], ["Ga", 0.1667, 0.6667, 0.4295], ["Ga", 0.3333, 1.0, 0.4295], ["Ga", 0.1667, 0.1667, 0.4295], ["Ga", 0.3333, 0.5, 0.4295], ["Ga", 0.5, 0.8333, 0.4295], ["Ga", 0.5, 0.3333, 0.4295], ["Ga", 0.6667, 0.6667, 0.4295], ["Ga", 0.8333, 1.0, 0.4295], ["Ga", 0.6667, 0.1667, 0.4295], ["Ga", 0.8333, 0.5, 0.4295], ["Ga", 0.0, 0.8333, 0.4295], ["Ga", 1.0, 0.3333, 0.4295], ["N", 0.0, 0.5, 0.4159], ["N", 0.1667, 0.8333, 0.4159], ["N", 0.0, 0.0, 0.4159], ["N", 0.1667, 0.3333, 0.4159], ["N", 0.3333, 0.6667, 0.4159], ["N", 0.3333, 0.1667, 0.4159], ["N", 0.5, 0.5, 0.4159], ["N", 0.6667, 0.8333, 0.4159], ["N", 0.5, 0.0, 0.4159], ["N", 0.6667, 0.3333, 0.4159], ["N", 0.8333, 0.6667, 0.4159], ["N", 0.8333, 0.1667, 0.4159], ["Ga", 0.0, 0.5, 0.3744], ["Ga", 0.1667, 0.8333, 0.3744], ["Ga", 0.0, 0.0, 0.3744], ["Ga", 0.1667, 0.3333, 0.3744], ["Ga", 0.3333, 0.6667, 0.3744], ["Ga", 0.3333, 0.1667, 0.3744], ["Ga", 0.5, 0.5, 0.3744], ["Ga", 0.6667, 0.8333, 0.3744], ["Ga", 0.5, 0.0, 0.3744], ["Ga", 0.6667, 0.3333, 0.3744], ["Ga", 0.8333, 0.6667, 0.3744], ["Ga", 0.8333, 0.1667, 0.3744], ["N", 0.1667, 0.6667, 0.3609], ["N", 0.3333, 1.0, 0.3609], ["N", 0.1667, 0.1667, 0.3609], ["N", 0.3333, 0.5, 0.3609], ["N", 0.5, 0.8333, 0.3609], ["N", 0.5, 0.3333, 0.3609], ["N", 0.6667, 0.6667, 0.3609], ["N", 0.8333, 1.0, 0.3609], ["N", 0.6667, 0.1667, 0.3609], ["N", 0.8333, 0.5, 0.3609], ["N", 0.0, 0.8333, 0.3609], ["N", 1.0, 0.3333, 0.3609], ["H", 0.3333, 1.0, 0.3393], ["H", 0.1667, 0.1667, 0.3393], ["H", 0.3333, 0.5, 0.3393], ["H", 0.5, 0.8333, 0.3393], ["H", 0.6667, 0.6667, 0.3393], ["H", 0.6667, 0.1667, 0.3393], ["H", 0.8333, 0.5, 0.3393], ["H", 0.0, 0.8333, 0.3393], ["H", 1.0, 0.3333, 0.3393], ["Ga", 0.9977, 0.5003, 0.0004], ["Ga", 0.162, 0.8274, 1.0], ["Ga", 0.9971, 0.9974, 0.9984], ["Ga", 0.1562, 0.3279, 0.9988], ["Ga", 0.3317, 0.6669, 0.9995], ["Ga", 0.3287, 0.1672, 0.9947], ["Ga", 0.4977, 0.498, 0.0077], ["Ga", 0.6631, 0.832, 0.0017], ["Ga", 0.4905, 0.0002, 0.001], ["Ga", 0.6679, 0.3336, 0.9981], ["Ga", 0.829, 0.6629, 0.9997], ["Ga", 0.8252, 0.1613, 0.0006], ["N", 0.1651, 0.6637, 0.0145], ["N", 0.3246, 0.0016, 0.0128], ["N", 0.1649, 0.1656, 0.0123], ["N", 0.3279, 0.4957, 0.0129], ["N", 0.4951, 0.8334, 0.0141], ["N", 0.4976, 0.3294, 0.0121], ["N", 0.6641, 0.6653, 0.0147], ["N", 0.8324, 0.9979, 0.0141], ["N", 0.6614, 0.1663, 0.0136], ["N", 0.83, 0.4981, 0.0139], ["N", 0.995, 0.8305, 0.0128], ["N", 0.9928, 0.3307, 0.0133], ["Ga", 0.1664, 0.6665, 0.0552], ["Ga", 0.3317, 0.0006, 0.0543], ["Ga", 0.167, 0.1662, 0.0538], ["Ga", 0.3304, 0.4995, 0.0555], ["Ga", 0.499, 0.8335, 0.0551], ["Ga", 0.4995, 0.3297, 0.0549], ["Ga", 0.6685, 0.6682, 0.0562], ["Ga", 0.8344, 0.0004, 0.0551], ["Ga", 0.6664, 0.1669, 0.0549], ["Ga", 0.833, 0.4995, 0.0549], ["Ga", 0.9998, 0.8335, 0.0544], ["Ga", 0.999, 0.3331, 0.0548], ["N", 0.0, 0.5, 0.0686], ["N", 0.1667, 0.8333, 0.0686], ["N", 0.0, 0.0, 0.0686], ["N", 0.1667, 0.3333, 0.0686], ["N", 0.3333, 0.6667, 0.0686], ["N", 0.3333, 0.1667, 0.0686], ["N", 0.5, 0.5, 0.0686], ["N", 0.6667, 0.8333, 0.0686], ["N", 0.5, 0.0, 0.0686], ["N", 0.6667, 0.3333, 0.0686], ["N", 0.8333, 0.6667, 0.0686], ["N", 0.8333, 0.1667, 0.0686], ["Ga", 0.0, 0.5, 0.1101], ["Ga", 0.1667, 0.8333, 0.1101], ["Ga", 0.0, 0.0, 0.1101], ["Ga", 0.1667, 0.3333, 0.1101], ["Ga", 0.3333, 0.6667, 0.1101], ["Ga", 0.3333, 0.1667, 0.1101], ["Ga", 0.5, 0.5, 0.1101], ["Ga", 0.6667, 0.8333, 0.1101], ["Ga", 0.5, 0.0, 0.1101], ["Ga", 0.6667, 0.3333, 0.1101], ["Ga", 0.8333, 0.6667, 0.1101], ["Ga", 0.8333, 0.1667, 0.1101], ["N", 0.1667, 0.6667, 0.1236], ["N", 0.3333, 1.0, 0.1236], ["N", 0.1667, 0.1667, 0.1236], ["N", 0.3333, 0.5, 0.1236], ["N", 0.5, 0.8333, 0.1236], ["N", 0.5, 0.3333, 0.1236], ["N", 0.6667, 0.6667, 0.1236], ["N", 0.8333, 1.0, 0.1236], ["N", 0.6667, 0.1667, 0.1236], ["N", 0.8333, 0.5, 0.1236], ["N", 0.0, 0.8333, 0.1236], ["N", 1.0, 0.3333, 0.1236], ["Ga", 0.1667, 0.6667, 0.1651], ["Ga", 0.3333, 1.0, 0.1651], ["Ga", 0.1667, 0.1667, 0.1651], ["Ga", 0.3333, 0.5, 0.1651], ["Ga", 0.5, 0.8333, 0.1651], ["Ga", 0.5, 0.3333, 0.1651], ["Ga", 0.6667, 0.6667, 0.1651], ["Ga", 0.8333, 1.0, 0.1651], ["Ga", 0.6667, 0.1667, 0.1651], ["Ga", 0.8333, 0.5, 0.1651], ["Ga", 0.0, 0.8333, 0.1651], ["Ga", 1.0, 0.3333, 0.1651], ["N", 0.0, 0.5, 0.1787], ["N", 0.1667, 0.8333, 0.1787], ["N", 0.0, 0.0, 0.1787], ["N", 0.1667, 0.3333, 0.1787], ["N", 0.3333, 0.6667, 0.1787], ["N", 0.3333, 0.1667, 0.1787], ["N", 0.5, 0.5, 0.1787], ["N", 0.6667, 0.8333, 0.1787], ["N", 0.5, 0.0, 0.1787], ["N", 0.6667, 0.3333, 0.1787], ["N", 0.8333, 0.6667, 0.1787], ["N", 0.8333, 0.1667, 0.1787], ["Ga", 0.0, 0.5, 0.2202], ["Ga", 0.1667, 0.8333, 0.2202], ["Ga", 0.0, 0.0, 0.2202], ["Ga", 0.1667, 0.3333, 0.2202], ["Ga", 0.3333, 0.6667, 0.2202], ["Ga", 0.3333, 0.1667, 0.2202], ["Ga", 0.5, 0.5, 0.2202], ["Ga", 0.6667, 0.8333, 0.2202], ["Ga", 0.5, 0.0, 0.2202], ["Ga", 0.6667, 0.3333, 0.2202], ["Ga", 0.8333, 0.6667, 0.2202], ["Ga", 0.8333, 0.1667, 0.2202], ["N", 0.1667, 0.6667, 0.2337], ["N", 0.3333, 1.0, 0.2337], ["N", 0.1667, 0.1667, 0.2337], ["N", 0.3333, 0.5, 0.2337], ["N", 0.5, 0.8333, 0.2337], ["N", 0.5, 0.3333, 0.2337], ["N", 0.6667, 0.6667, 0.2337], ["N", 0.8333, 1.0, 0.2337], ["N", 0.6667, 0.1667, 0.2337], ["N", 0.8333, 0.5, 0.2337], ["N", 0.0, 0.8333, 0.2337], ["N", 1.0, 0.3333, 0.2337], ["H", 0.3333, 1.0, 0.2553], ["H", 0.1667, 0.1667, 0.2553], ["H", 0.3333, 0.5, 0.2553], ["H", 0.5, 0.8333, 0.2553], ["H", 0.6667, 0.6667, 0.2553], ["H", 0.6667, 0.1667, 0.2553], ["H", 0.8333, 0.5, 0.2553], ["H", 0.0, 0.8333, 0.2553], ["H", 1.0, 0.3333, 0.2553], ["O", 0.2947, 0.2023, 0.6929], ["O", 0.5313, 0.987, 0.6319], ["O", 0.4898, 0.1039, 0.6808], ["Hf", 0.3005, 0.9368, 0.7639], ["O", 0.6183, 0.0846, 0.9083], ["Hf", 0.2277, 0.8648, 0.87], ["O", 0.8012, 0.6398, 0.9613], ["O", 0.2513, 0.8249, 0.9094], ["Ca", 0.3269, 0.3903, 0.9322], ["O", 0.079, 0.1701, 0.7517], ["O", 0.6967, 0.9816, 0.7925], ["O", 0.0103, 0.5333, 0.9089], ["Ca", 0.7365, 0.7482, 0.9278], ["O", 0.8027, 0.1258, 0.9615], ["Ca", 0.0575, 0.6832, 0.6598], ["O", 0.6135, 0.3948, 0.7102], ["Ca", 0.5255, 0.2064, 0.9274], ["O", 0.5391, 0.5686, 0.905], ["Hf", 0.5645, 0.4565, 0.8724], ["O", 0.8197, 0.5826, 0.7505], ["Hf", 0.2259, 0.6519, 0.712], ["O", 0.9332, 0.9293, 0.8217], ["O", 0.8986, 0.2302, 0.9051], ["O", 0.3666, 0.8135, 0.7428], ["O", 0.1049, 0.9485, 0.6718], ["O", 0.3185, 0.6493, 0.961], ["O", 0.4893, 0.0825, 0.7875], ["Hf", 0.156, 0.3657, 0.7688], ["O", 0.7813, 0.2847, 0.745], ["O", 0.4869, 0.0088, 0.962], ["O", 0.6766, 0.722, 0.8006], ["O", 0.4407, 0.7406, 0.697], ["O", 0.3292, 0.6909, 0.6322], ["Hf", 0.6856, 0.1432, 0.7757], ["Ca", 0.4776, 0.5203, 0.809], ["Hf", 0.0654, 0.3918, 0.89], ["O", 0.259, 0.5411, 0.9058], ["O", 0.1454, 0.5255, 0.6801], ["O", 0.823, 0.1012, 0.8473], ["Ca", 0.16, 0.9681, 0.934], ["O", 0.4245, 0.0714, 0.7313], ["Hf", 0.143, 0.1487, 0.6585], ["O", 0.7513, 0.5767, 0.8503], ["O", 0.8955, 0.685, 0.9083], ["O", 0.1465, 0.3191, 0.6348], ["Hf", 0.2408, 0.6641, 0.8164], ["Hf", 0.5099, 0.9565, 0.7122], ["O", 0.9969, 0.5203, 0.9613], ["Ca", 0.8481, 0.8414, 0.661], ["Hf", 0.8986, 0.5763, 0.8746], ["Hf", 0.6713, 0.1624, 0.6579], ["O", 0.9997, 0.0026, 0.9588], ["O", 0.3471, 0.4025, 0.7701], ["Ca", 0.5592, 0.7861, 0.7655], ["Ca", 0.8743, 0.7038, 0.8069], ["O", 0.8768, 0.6883, 0.6355], ["O", 0.1636, 0.4979, 0.7398], ["Hf", 0.9516, 0.2921, 0.828], ["Hf", 0.8361, 0.5124, 0.9372], ["O", 0.9583, 0.4306, 0.8583], ["Hf", 0.2733, 0.0054, 0.6956], ["Hf", 0.0074, 0.3526, 0.6602], ["O", 0.3379, 0.1872, 0.9555], ["Hf", 0.442, 0.6726, 0.8826], ["Hf", 0.8007, 0.4365, 0.7209], ["Hf", 0.4919, 0.8115, 0.6553], ["O", 0.7947, 0.2761, 0.805], ["O", 0.2712, 0.0966, 0.7796], ["O", 0.1549, 0.9938, 0.8845], ["O", 0.8376, 0.1937, 0.6334], ["O", 0.6835, 0.3477, 0.959], ["O", 0.0254, 0.2084, 0.7997], ["O", 0.6604, 0.0011, 0.7395], ["O", 0.1123, 0.4675, 0.8038], ["O", 0.454, 0.5418, 0.8543], ["Ca", 0.4042, 0.2794, 0.7381], ["O", 0.5433, 0.8246, 0.9109], ["O", 0.1584, 0.8048, 0.9615], ["O", 0.1149, 0.3078, 0.8566], ["O", 0.1274, 0.313, 0.9603], ["O", 0.8256, 0.3222, 0.6828], ["O", 0.1331, 0.2311, 0.908], ["O", 0.3202, 0.1989, 0.6343], ["O", 0.995, 0.6303, 0.7081], ["O", 0.0143, 0.1908, 0.6819], ["O", 0.6501, 0.9878, 0.6801], ["O", 0.1625, 0.8973, 0.731], ["Hf", 0.0736, 0.0582, 0.7914], ["O", 0.2042, 0.7946, 0.7944], ["Hf", 0.7412, 0.8959, 0.8242], ["Hf", 0.9465, 0.7692, 0.7336], ["O", 0.6329, 0.2941, 0.6338], ["O", 0.82, 0.9746, 0.9144], ["O", 0.0547, 0.7231, 0.8498], ["O", 0.3085, 0.7214, 0.857], ["O", 0.8547, 0.8461, 0.7105], ["Hf", 0.1801, 0.6639, 0.9376], ["Ca", 0.8903, 0.0686, 0.7204], ["Ca", 0.4999, 0.3154, 0.6681], ["O", 0.977, 0.8713, 0.7705], ["O", 0.2839, 0.8339, 0.6847], ["O", 0.6284, 0.8428, 0.8603], ["O", 0.705, 0.4216, 0.8996], ["O", 0.4002, 0.6782, 0.7986], ["O", 0.9914, 0.0179, 0.6317], ["Hf", 0.9708, 0.1492, 0.9381], ["O", 0.6389, 0.791, 0.6349], ["O", 0.5083, 0.3416, 0.8312], ["Hf", 0.7277, 0.0274, 0.8852], ["O", 0.0035, 0.4931, 0.6324], ["Hf", 0.2015, 0.1837, 0.8714], ["Hf", 0.3952, 0.1498, 0.8186], ["Hf", 0.6142, 0.9618, 0.9433], ["O", 0.3783, 0.0183, 0.8477], ["O", 0.3918, 0.2799, 0.8882], ["O", 0.21, 0.1374, 0.8289], ["O", 0.6484, 0.8216, 0.9635]]}, "structure_after_r2scan": {"lattice_angstrom": [[9.567, 5.524, 0.0], [-9.567, 5.524, 0.0], [0.0, 0.0, 47.188]], "sites_fractional": [["Ga", 0.9981, 0.496, 0.5951], ["Ga", 0.1677, 0.8358, 0.5871], ["Ga", 0.9999, 0.0035, 0.5944], ["Ga", 0.1651, 0.3311, 0.5961], ["Ga", 0.3318, 0.6703, 0.5949], ["Ga", 0.3336, 0.1728, 0.5966], ["Ga", 0.5021, 0.5017, 0.5878], ["Ga", 0.6641, 0.8296, 0.5966], ["Ga", 0.5066, 0.9999, 0.5944], ["Ga", 0.6684, 0.3319, 0.5961], ["Ga", 0.842, 0.6666, 0.5986], ["Ga", 0.8366, 0.1687, 0.5952], ["N", 0.1645, 0.6664, 0.5802], ["N", 0.3379, 0.0051, 0.5824], ["N", 0.1682, 0.1684, 0.5806], ["N", 0.3328, 0.5014, 0.582], ["N", 0.5011, 0.8312, 0.5803], ["N", 0.5019, 0.3338, 0.581], ["N", 0.6734, 0.6674, 0.5821], ["N", 0.8289, 0.9972, 0.5817], ["N", 0.6693, 0.1681, 0.5806], ["N", 0.8329, 0.4994, 0.5818], ["N", 0.0003, 0.8359, 0.5806], ["N", 0.003, 0.3334, 0.5804], ["Ga", 0.1659, 0.6646, 0.5389], ["Ga", 0.3362, 0.0029, 0.5395], ["Ga", 0.1667, 0.1671, 0.5399], ["Ga", 0.331, 0.4996, 0.5395], ["Ga", 0.5009, 0.8333, 0.5397], ["Ga", 0.5008, 0.3318, 0.5393], ["Ga", 0.6701, 0.6692, 0.5398], ["Ga", 0.8321, 0.0001, 0.5403], ["Ga", 0.668, 0.1675, 0.5399], ["Ga", 0.833, 0.5, 0.5406], ["Ga", 0.9978, 0.8336, 0.5392], ["Ga", 0.0001, 0.3329, 0.5398], ["N", 0.0, 0.5, 0.526], ["N", 0.1667, 0.8333, 0.526], ["N", 0.0, 0.0, 0.526], ["N", 0.1667, 0.3333, 0.526], ["N", 0.3333, 0.6667, 0.526], ["N", 0.3333, 0.1667, 0.526], ["N", 0.5, 0.5, 0.526], ["N", 0.6667, 0.8333, 0.526], ["N", 0.5, 0.0, 0.526], ["N", 0.6667, 0.3333, 0.526], ["N", 0.8333, 0.6667, 0.526], ["N", 0.8333, 0.1667, 0.526], ["Ga", 0.0, 0.5, 0.4845], ["Ga", 0.1667, 0.8333, 0.4845], ["Ga", 0.0, 0.0, 0.4845], ["Ga", 0.1667, 0.3333, 0.4845], ["Ga", 0.3333, 0.6667, 0.4845], ["Ga", 0.3333, 0.1667, 0.4845], ["Ga", 0.5, 0.5, 0.4845], ["Ga", 0.6667, 0.8333, 0.4845], ["Ga", 0.5, 0.0, 0.4845], ["Ga", 0.6667, 0.3333, 0.4845], ["Ga", 0.8333, 0.6667, 0.4845], ["Ga", 0.8333, 0.1667, 0.4845], ["N", 0.1667, 0.6667, 0.4709], ["N", 0.3333, 1.0, 0.4709], ["N", 0.1667, 0.1667, 0.4709], ["N", 0.3333, 0.5, 0.4709], ["N", 0.5, 0.8333, 0.4709], ["N", 0.5, 0.3333, 0.4709], ["N", 0.6667, 0.6667, 0.4709], ["N", 0.8333, 1.0, 0.4709], ["N", 0.6667, 0.1667, 0.4709], ["N", 0.8333, 0.5, 0.4709], ["N", 0.0, 0.8333, 0.4709], ["N", 1.0, 0.3333, 0.4709], ["Ga", 0.1667, 0.6667, 0.4295], ["Ga", 0.3333, 1.0, 0.4295], ["Ga", 0.1667, 0.1667, 0.4295], ["Ga", 0.3333, 0.5, 0.4295], ["Ga", 0.5, 0.8333, 0.4295], ["Ga", 0.5, 0.3333, 0.4295], ["Ga", 0.6667, 0.6667, 0.4295], ["Ga", 0.8333, 1.0, 0.4295], ["Ga", 0.6667, 0.1667, 0.4295], ["Ga", 0.8333, 0.5, 0.4295], ["Ga", 0.0, 0.8333, 0.4295], ["Ga", 1.0, 0.3333, 0.4295], ["N", 0.0, 0.5, 0.4159], ["N", 0.1667, 0.8333, 0.4159], ["N", 0.0, 0.0, 0.4159], ["N", 0.1667, 0.3333, 0.4159], ["N", 0.3333, 0.6667, 0.4159], ["N", 0.3333, 0.1667, 0.4159], ["N", 0.5, 0.5, 0.4159], ["N", 0.6667, 0.8333, 0.4159], ["N", 0.5, 0.0, 0.4159], ["N", 0.6667, 0.3333, 0.4159], ["N", 0.8333, 0.6667, 0.4159], ["N", 0.8333, 0.1667, 0.4159], ["Ga", 0.0, 0.5, 0.3744], ["Ga", 0.1667, 0.8333, 0.3744], ["Ga", 0.0, 0.0, 0.3744], ["Ga", 0.1667, 0.3333, 0.3744], ["Ga", 0.3333, 0.6667, 0.3744], ["Ga", 0.3333, 0.1667, 0.3744], ["Ga", 0.5, 0.5, 0.3744], ["Ga", 0.6667, 0.8333, 0.3744], ["Ga", 0.5, 0.0, 0.3744], ["Ga", 0.6667, 0.3333, 0.3744], ["Ga", 0.8333, 0.6667, 0.3744], ["Ga", 0.8333, 0.1667, 0.3744], ["N", 0.1667, 0.6667, 0.3609], ["N", 0.3333, 1.0, 0.3609], ["N", 0.1667, 0.1667, 0.3609], ["N", 0.3333, 0.5, 0.3609], ["N", 0.5, 0.8333, 0.3609], ["N", 0.5, 0.3333, 0.3609], ["N", 0.6667, 0.6667, 0.3609], ["N", 0.8333, 1.0, 0.3609], ["N", 0.6667, 0.1667, 0.3609], ["N", 0.8333, 0.5, 0.3609], ["N", 0.0, 0.8333, 0.3609], ["N", 1.0, 0.3333, 0.3609], ["H", 0.3333, 1.0, 0.3393], ["H", 0.1667, 0.1667, 0.3393], ["H", 0.3333, 0.5, 0.3393], ["H", 0.5, 0.8333, 0.3393], ["H", 0.6667, 0.6667, 0.3393], ["H", 0.6667, 0.1667, 0.3393], ["H", 0.8333, 0.5, 0.3393], ["H", 0.0, 0.8333, 0.3393], ["H", 1.0, 0.3333, 0.3393], ["Ga", 0.0017, 0.5026, 0.0006], ["Ga", 0.1661, 0.8299, 0.9993], ["Ga", 0.0014, 0.9993, 0.9984], ["Ga", 0.1604, 0.3298, 0.9988], ["Ga", 0.3349, 0.6683, 0.9997], ["Ga", 0.335, 0.1734, 0.9953], ["Ga", 0.5009, 0.4989, 0.0076], ["Ga", 0.6664, 0.834, 0.0015], ["Ga", 0.4941, 0.0019, 0.001], ["Ga", 0.6718, 0.3351, 0.9983], ["Ga", 0.8315, 0.6641, 0.9996], ["Ga", 0.8298, 0.1633, 0.0004], ["N", 0.169, 0.6666, 0.0145], ["N", 0.3281, 0.0038, 0.0125], ["N", 0.1679, 0.1672, 0.0125], ["N", 0.3311, 0.4972, 0.0131], ["N", 0.4984, 0.8351, 0.0141], ["N", 0.504, 0.3327, 0.0132], ["N", 0.6671, 0.6672, 0.0146], ["N", 0.836, 0.9995, 0.014], ["N", 0.6655, 0.1674, 0.0136], ["N", 0.8338, 0.5003, 0.014], ["N", 0.9987, 0.8318, 0.0126], ["N", 0.9965, 0.3325, 0.0134], ["Ga", 0.1668, 0.667, 0.0551], ["Ga", 0.3319, 0.0007, 0.0541], ["Ga", 0.1672, 0.1663, 0.0538], ["Ga", 0.3307, 0.4995, 0.0553], ["Ga", 0.4994, 0.8338, 0.055], ["Ga", 0.5002, 0.3301, 0.055], ["Ga", 0.6689, 0.6686, 0.056], ["Ga", 0.8348, 0.0006, 0.0549], ["Ga", 0.6669, 0.167, 0.0547], ["Ga", 0.8333, 0.4998, 0.0548], ["Ga", 0.0003, 0.8337, 0.0542], ["Ga", 0.9993, 0.3332, 0.0547], ["N", 0.0, 0.5, 0.0686], ["N", 0.1667, 0.8333, 0.0686], ["N", 0.0, 0.0, 0.0686], ["N", 0.1667, 0.3333, 0.0686], ["N", 0.3333, 0.6667, 0.0686], ["N", 0.3333, 0.1667, 0.0686], ["N", 0.5, 0.5, 0.0686], ["N", 0.6667, 0.8333, 0.0686], ["N", 0.5, 0.0, 0.0686], ["N", 0.6667, 0.3333, 0.0686], ["N", 0.8333, 0.6667, 0.0686], ["N", 0.8333, 0.1667, 0.0686], ["Ga", 0.0, 0.5, 0.1101], ["Ga", 0.1667, 0.8333, 0.1101], ["Ga", 0.0, 0.0, 0.1101], ["Ga", 0.1667, 0.3333, 0.1101], ["Ga", 0.3333, 0.6667, 0.1101], ["Ga", 0.3333, 0.1667, 0.1101], ["Ga", 0.5, 0.5, 0.1101], ["Ga", 0.6667, 0.8333, 0.1101], ["Ga", 0.5, 0.0, 0.1101], ["Ga", 0.6667, 0.3333, 0.1101], ["Ga", 0.8333, 0.6667, 0.1101], ["Ga", 0.8333, 0.1667, 0.1101], ["N", 0.1667, 0.6667, 0.1236], ["N", 0.3333, 1.0, 0.1236], ["N", 0.1667, 0.1667, 0.1236], ["N", 0.3333, 0.5, 0.1236], ["N", 0.5, 0.8333, 0.1236], ["N", 0.5, 0.3333, 0.1236], ["N", 0.6667, 0.6667, 0.1236], ["N", 0.8333, 1.0, 0.1236], ["N", 0.6667, 0.1667, 0.1236], ["N", 0.8333, 0.5, 0.1236], ["N", 0.0, 0.8333, 0.1236], ["N", 1.0, 0.3333, 0.1236], ["Ga", 0.1667, 0.6667, 0.1651], ["Ga", 0.3333, 1.0, 0.1651], ["Ga", 0.1667, 0.1667, 0.1651], ["Ga", 0.3333, 0.5, 0.1651], ["Ga", 0.5, 0.8333, 0.1651], ["Ga", 0.5, 0.3333, 0.1651], ["Ga", 0.6667, 0.6667, 0.1651], ["Ga", 0.8333, 1.0, 0.1651], ["Ga", 0.6667, 0.1667, 0.1651], ["Ga", 0.8333, 0.5, 0.1651], ["Ga", 0.0, 0.8333, 0.1651], ["Ga", 1.0, 0.3333, 0.1651], ["N", 0.0, 0.5, 0.1787], ["N", 0.1667, 0.8333, 0.1787], ["N", 0.0, 0.0, 0.1787], ["N", 0.1667, 0.3333, 0.1787], ["N", 0.3333, 0.6667, 0.1787], ["N", 0.3333, 0.1667, 0.1787], ["N", 0.5, 0.5, 0.1787], ["N", 0.6667, 0.8333, 0.1787], ["N", 0.5, 0.0, 0.1787], ["N", 0.6667, 0.3333, 0.1787], ["N", 0.8333, 0.6667, 0.1787], ["N", 0.8333, 0.1667, 0.1787], ["Ga", 0.0, 0.5, 0.2202], ["Ga", 0.1667, 0.8333, 0.2202], ["Ga", 0.0, 0.0, 0.2202], ["Ga", 0.1667, 0.3333, 0.2202], ["Ga", 0.3333, 0.6667, 0.2202], ["Ga", 0.3333, 0.1667, 0.2202], ["Ga", 0.5, 0.5, 0.2202], ["Ga", 0.6667, 0.8333, 0.2202], ["Ga", 0.5, 0.0, 0.2202], ["Ga", 0.6667, 0.3333, 0.2202], ["Ga", 0.8333, 0.6667, 0.2202], ["Ga", 0.8333, 0.1667, 0.2202], ["N", 0.1667, 0.6667, 0.2337], ["N", 0.3333, 1.0, 0.2337], ["N", 0.1667, 0.1667, 0.2337], ["N", 0.3333, 0.5, 0.2337], ["N", 0.5, 0.8333, 0.2337], ["N", 0.5, 0.3333, 0.2337], ["N", 0.6667, 0.6667, 0.2337], ["N", 0.8333, 1.0, 0.2337], ["N", 0.6667, 0.1667, 0.2337], ["N", 0.8333, 0.5, 0.2337], ["N", 0.0, 0.8333, 0.2337], ["N", 1.0, 0.3333, 0.2337], ["H", 0.3333, 1.0, 0.2553], ["H", 0.1667, 0.1667, 0.2553], ["H", 0.3333, 0.5, 0.2553], ["H", 0.5, 0.8333, 0.2553], ["H", 0.6667, 0.6667, 0.2553], ["H", 0.6667, 0.1667, 0.2553], ["H", 0.8333, 0.5, 0.2553], ["H", 0.0, 0.8333, 0.2553], ["H", 1.0, 0.3333, 0.2553], ["O", 0.3062, 0.2069, 0.6927], ["O", 0.5375, 0.9948, 0.6321], ["O", 0.5056, 0.1194, 0.6806], ["Hf", 0.3194, 0.9448, 0.7639], ["O", 0.6306, 0.0914, 0.9087], ["Hf", 0.2454, 0.8709, 0.8687], ["O", 0.8047, 0.64, 0.9613], ["O", 0.2516, 0.8205, 0.9083], ["Ca", 0.338, 0.3948, 0.9324], ["O", 0.1058, 0.1833, 0.7515], ["O", 0.7144, 0.9895, 0.7929], ["O", 0.0154, 0.53, 0.9096], ["Ca", 0.7388, 0.7489, 0.9276], ["O", 0.8129, 0.129, 0.9615], ["Ca", 0.0756, 0.6912, 0.6594], ["O", 0.6297, 0.4056, 0.7103], ["Ca", 0.5252, 0.2061, 0.9281], ["O", 0.5491, 0.5736, 0.9048], ["Hf", 0.5787, 0.4626, 0.8723], ["O", 0.8423, 0.593, 0.7503], ["Hf", 0.243, 0.6586, 0.712], ["O", 0.9552, 0.9409, 0.822], ["O", 0.9102, 0.2327, 0.9052], ["O", 0.3881, 0.822, 0.7432], ["O", 0.124, 0.952, 0.6709], ["O", 0.3254, 0.6504, 0.9614], ["O", 0.5077, 0.0876, 0.7877], ["Hf", 0.1775, 0.3762, 0.7694], ["O", 0.7955, 0.2961, 0.7453], ["O", 0.4947, 0.0107, 0.9621], ["O", 0.7002, 0.7332, 0.8009], ["O", 0.4561, 0.7419, 0.6972], ["O", 0.3285, 0.7005, 0.6323], ["Hf", 0.7036, 0.151, 0.7758], ["Ca", 0.5033, 0.5301, 0.809], ["Hf", 0.0771, 0.395, 0.8898], ["O", 0.2697, 0.5477, 0.9056], ["O", 0.1598, 0.5281, 0.6807], ["O", 0.8387, 0.1082, 0.8475], ["Ca", 0.1071, 0.9141, 0.9286], ["O", 0.4443, 0.0791, 0.7312], ["Hf", 0.1546, 0.1508, 0.6585], ["O", 0.7679, 0.5861, 0.8514], ["O", 0.9193, 0.7, 0.9096], ["O", 0.1555, 0.3214, 0.6348], ["Hf", 0.2618, 0.6715, 0.8159], ["Hf", 0.5295, 0.9645, 0.7131], ["O", 0.0046, 0.5233, 0.9618], ["Ca", 0.853, 0.8438, 0.6615], ["Hf", 0.9152, 0.5839, 0.8751], ["Hf", 0.6825, 0.1708, 0.6578], ["O", 0.0058, 0.0035, 0.959], ["O", 0.3668, 0.4099, 0.7714], ["Ca", 0.5824, 0.7952, 0.7658], ["Ca", 0.9001, 0.7175, 0.8077], ["O", 0.8847, 0.6921, 0.6357], ["O", 0.1875, 0.5107, 0.7406], ["Hf", 0.9687, 0.2994, 0.8278], ["Hf", 0.8433, 0.5126, 0.9376], ["O", 0.9748, 0.4389, 0.8582], ["Hf", 0.2939, 0.0138, 0.6949], ["Hf", 0.0195, 0.3567, 0.6606], ["O", 0.3644, 0.2221, 0.9579], ["Hf", 0.4564, 0.678, 0.8822], ["Hf", 0.8169, 0.4458, 0.7206], ["Hf", 0.4923, 0.8173, 0.6559], ["O", 0.8101, 0.2824, 0.8054], ["O", 0.2929, 0.1062, 0.7794], ["O", 0.1685, 0.9978, 0.8831], ["O", 0.8473, 0.1971, 0.6335], ["O", 0.6932, 0.348, 0.9594], ["O", 0.0414, 0.2152, 0.7993], ["O", 0.6829, 0.011, 0.7395], ["O", 0.1312, 0.4744, 0.8042], ["O", 0.4665, 0.5452, 0.8541], ["Ca", 0.4122, 0.2831, 0.7385], ["O", 0.5556, 0.8308, 0.9105], ["O", 0.1643, 0.8049, 0.9609], ["O", 0.1282, 0.3111, 0.8567], ["O", 0.1331, 0.3162, 0.9604], ["O", 0.839, 0.3267, 0.683], ["O", 0.1454, 0.2347, 0.908], ["O", 0.3314, 0.2063, 0.6342], ["O", 0.0171, 0.6402, 0.7079], ["O", 0.0289, 0.1957, 0.6822], ["O", 0.6574, 0.9927, 0.6794], ["O", 0.1845, 0.9029, 0.7303], ["Hf", 0.096, 0.069, 0.7917], ["O", 0.2253, 0.8042, 0.7949], ["Hf", 0.7621, 0.9064, 0.8245], ["Hf", 0.9685, 0.7787, 0.7335], ["O", 0.646, 0.3058, 0.6342], ["O", 0.833, 0.977, 0.914], ["O", 0.0685, 0.7302, 0.85], ["O", 0.3257, 0.7304, 0.8565], ["O", 0.8754, 0.8566, 0.711], ["Hf", 0.1881, 0.6632, 0.9372], ["Ca", 0.9148, 0.0791, 0.7215], ["Ca", 0.5136, 0.3284, 0.6685], ["O", 0.0047, 0.882, 0.7705], ["O", 0.3127, 0.8456, 0.6837], ["O", 0.6454, 0.8465, 0.8603], ["O", 0.7203, 0.4336, 0.9002], ["O", 0.4213, 0.6851, 0.7985], ["O", 0.9982, 0.0184, 0.6323], ["Hf", 0.982, 0.1528, 0.9378], ["O", 0.638, 0.7909, 0.6353], ["O", 0.528, 0.3485, 0.832], ["Hf", 0.7403, 0.0329, 0.8852], ["O", 0.0137, 0.497, 0.6329], ["Hf", 0.2173, 0.1893, 0.8715], ["Hf", 0.4163, 0.1587, 0.8185], ["Hf", 0.624, 0.9681, 0.943], ["O", 0.3997, 0.0289, 0.8478], ["O", 0.4064, 0.2858, 0.8888], ["O", 0.2314, 0.1465, 0.8289], ["O", 0.6541, 0.8249, 0.9634]]}, "definitions": "The barrier for holes is the channel's valence edge less the insulator's, and that for electrons is the insulator's conduction edge less the channel's. By our own rule, the glass's valence edge passes over one filled level for every 20 anions, which in oxides usually puts it 0.2 to 0.7 eV under the highest, and with nitrogen can put it further. Its conduction edge passes over up to as many empty levels that are spread over fewer than ten atoms.", "run_times": ["r²SCAN and HSE06 on the channel's crystal (4 atoms): 11 s on 16 vCPUs (Intel Xeon).", "melt, quench and vibrations of the glass with PET-MAD, 6 runs (100 atoms): 1,491 to 6,026 s each on 4 vCPUs (AMD EPYC).", "r²SCAN relaxation of the glass in the DFT code, 6 runs (100 atoms): 121 to 696 s each on 16 vCPUs (AMD EPYC).", "levels of the glass in the DFT code, once with HSE06 and twice with dielectric-dependent PBE0, 6 runs (100 atoms): 595 to 1,280 s each on 16 vCPUs (AMD EPYC, Intel Xeon).", "melt and quench of the insulator on the channel with PET-MAD, 10 runs (285 atoms): 694 to 2,800 s each on 16 vCPUs (AMD EPYC, Intel Xeon).", "r²SCAN relaxation of the stack in the DFT code, 10 runs (375 atoms): 449 to 1,456 s each on 16 vCPUs (AMD EPYC, Intel Xeon)."]}